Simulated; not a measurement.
{"property": "core-level binding energies and their shifts (XPS)", "surface": "bare NiSi(010), in the setting Pnma, whose b is the shortest axis", "species": "AlMe3 (trimethylaluminium), adsorbed whole. Its Al is bonded to 2 Ni of the surface; 2 of its C are each bonded to 1 Ni of the surface.", "structure_from": "r²SCAN+rVV10 in our DFT code relaxed it, after a search with a learned potential. It's the lowest structure found in which the adsorbate stays whole, but the search also met a lower product of a reaction. In that functional it lies at -1.29 eV from the clean slab and the free adsorbate.", "series": ["Core levels after adsorption of the methylaluminium chlorides on bare NiSi(010), in the setting Pnma, whose b is the shortest axis, changing the number of Cl", "Core levels after adsorption of compounds of Al on bare NiSi(010), in the setting Pnma, whose b is the shortest axis, changing the ligands", "Core levels after adsorption of the compounds MMe3 on bare NiSi(010), in the setting Pnma, whose b is the shortest axis, changing the central atom M", "Core levels after adsorption of AlMe3 on bare silicides and aluminides, changing the compound"], "slab": "The slab was cut from the bulk crystal, with 5 atomic layers. The lowest 2 are held at the bulk's places. Here its cell has 40 Ni, 40 Si, Al, 3 C and 9 H in all, on 1.13 nm², which makes 0.89 of the added species per nm². This five-layer slab takes a (1×2) distortion of up to 0.5 Å, which is calculated and not a measured one, and an adsorbate can change it. The clean face is metastable, as a rearranged form of a slab of 80 atoms lies about 0.1 eV lower in r²SCAN+rVV10.", "definition": "A binding energy is the energy that takes one electron out of that atom's core shell, with the other electrons relaxed and the nuclei held, as in the main line of an X-ray photoelectron spectrum (XPS). It counts from the Fermi level. For a shift from a gas, the clean face's work function is added. A shift is this line less the other, so that a positive one is a higher binding energy. Its initial-state part is the change in the depth of the shell's Kohn–Sham level without a hole, and its final-state part is the rest, which is negative where the hole is better screened. Satellites, multiplets and vibrations are left out.", "method": "Plane-wave PAW DFT in VASP 6.6.1, in r²SCAN, RPBE and PBEsol, all on that one structure, with a cutoff of 450 eV, real-space projectors, Gaussian smearing of 0.15 eV, a shifted 3×3 mesh, and the Coulomb kernel cut off across the vacuum. The PAW files are Ni, Si_GW, Al_GW, C and H. Each energy is the difference of two self-consistent total energies, with and without the hole (ΔSCF). The hole is spherical and has no spin, and the rest of the core is frozen. The runs have no spin. The electron goes to the Fermi level. Our own classical correction, for a charge and its mirror image with the calculated dipole, takes out the repulsion of the hole's periodic images. Charges are Bader's, from critic2, and count the hole's own. They're only a rough guide to a shift, since a hole makes its atom's basin swell, and the border between two atoms of one element moves easily. So a species' gain of Bader electrons overstates what the hole draws from the slab, most of all where its atom is bonded to the surface. A bond here is a distance within about 0.4 Å of the sum of two covalent radii.", "scale": "The calculation gives only differences, so each functional is made to match one measured line of each element, which no shift depends on: Al 2p3/2 at 72.7 eV from the Fermi level in aluminium (as given by Preobrajenski et al., 2021); C 1s at 290.84 eV in CH4 gas (as given by Wang and Chong, 2025); Ni 2p3/2 at 852.8 eV from the Fermi level in NiAl (as given by Hsu et al., 1988); Si 2p3/2 at 107.1 eV in SiH4 gas (our estimate from the 107.3 eV that Ozaki et al., 2016 give for Si 2p, which we take for the doublet's centre).", "known_errors": "Our lab check was on faces of metals, clean and with atoms or small molecules. r²SCAN missed 19 measured shifts of the substrate's own top atoms by 0.07 eV on average, or 20% of their mean size (RPBE by 0.06 eV and PBEsol by 0.06 eV), and by 0.1 at most, and had the right sign in 15 of the 15 of 0.2 eV or more. It missed 34 binding energies by 0.20 eV on average, or 0.05% (RPBE by 0.26 eV and PBEsol by 0.27 eV), and by 0.7 at most. In a change of those from one species or surface to another it missed by 0.29 eV, or 23% of the changes' mean size. That met our own marks. It had no case like this one, with such a species on this sort of substrate, so these values' errors may be larger. The scale of Al and Ni is set in a metallic crystal, and carries over to other materials less well. On such scales r²SCAN's binding energies of gases were off from measurements by -0.1 to +0.1 eV for Sn, -1.2 to -0.3 eV for Ti, -1.1 to -0.3 eV for Cr, +0.3 to +0.4 eV for Fe and +0.2 to +0.9 eV for Co (at most 0.3%), and no other element was tested. A distance between such a line and another element's has that error too, and shifts between like compounds should be surer. On the molecules by which we chose the PAW files, r²SCAN's shifts differed on average from those of all-electron PySCF, whose whole core relaxes, by 0.15 eV for Al (6%; 6 molecules; 0.09 eV in the final-state part alone), 0.05 eV for C (1%; 10 molecules; 0.03 eV in the final-state part alone), 0.08 eV for Ni (8%; 3 molecules; 0.23 eV in the final-state part alone) and 0.18 eV for Si (7%; 6 molecules; 0.11 eV in the final-state part alone). In tests on Al, Cu or Ru, a line moved by 0.02 eV on average and 0.07 at most with the holes twice as far apart, at the same coverage (6 holes, in PBEsol); by 0.01 eV on average and 0.02 at most with a finer k-mesh (6 holes, in PBEsol); by 0.04 eV on average and 0.14 at most with a cutoff of 600 eV and exact projectors (6 holes, in r²SCAN). At the top of a tall species the holes' distance moved one by 0.11 eV. No thicker slab of a metal was tested. No shift of a surface species from a free molecule was checked against measurements, and such a one also has the error of the face's vacuum level. The lines are for this coverage, and include the field of the species in the other cells. In three PBEsol tests outside metals, a quarter of the coverage moved a line by 0.14 to 0.37 eV, or 14 to 27% of the species' change to the vacuum level. A line also depends on its structure: bonds 0.02 Å shorter moved one molecule's Hf 4f by 0.22 eV.", "substrate": {"about": "Its own lines are of a hole in a supercell of 96 atoms of the bulk crystal, at the slab's calculated lattice. The scales' crystals have lattices of their own, so even a pure metal's line can differ a little from the one that sets its scale.", "binding_energy_eV": {"Ni 2p3/2": {"r²SCAN": 853.74, "RPBE": 853.68, "PBEsol": 853.66}, "Si 2p3/2": {"r²SCAN": 99.57, "RPBE": 99.68, "PBEsol": 99.77}}, "clean_face's_work_function_eV": {"r²SCAN": 4.72, "RPBE": 4.54, "PBEsol": 4.73}, "work_function_with_the_species_in_r²SCAN_eV": 4.34}, "lines": [{"line": "Al 2p3/2", "atom": "Al1", "which_is": "Al in AlMe3, bonded to 3 C, and to 2 Ni of the surface", "atoms_like_it_with_itself": 1, "bond_lengths_ang": {"C": [1.95, 2.08, 2.14], "surface Ni": [2.4, 2.4]}, "height_over_the_clean_face's_outermost_heavy_atom_ang": 2.1, "binding_energy_eV": {"r²SCAN": 72.9, "RPBE": 72.92, "PBEsol": 72.86}, "shifts": [{"from": "free AlMe3's Al bonded to 3 C", "eV": {"r²SCAN": -1.73, "RPBE": -1.83, "PBEsol": -1.73}, "initial-state_part_in_r²SCAN_eV": 1.16, "final-state_part_in_r²SCAN_eV": -2.89}], "in_r²SCAN": {"bader_charge_without_and_with_the_hole_e": [2.18, 1.67], "species'_gain_of_bader_electrons_with_the_hole": 1.13, "correction_for_the_hole's_images_already_included_eV": -0.02}}, {"line": "C 1s", "atom": "C2", "which_is": "C in AlMe3, bonded to 3 H and Al, and to Ni of the surface", "atoms_like_it_with_itself": 1, "bond_lengths_ang": {"H": [1.09, 1.1, 1.1], "Al": [2.08], "surface Ni": [2.2]}, "height_over_the_clean_face's_outermost_heavy_atom_ang": 2.4, "binding_energy_eV": {"r²SCAN": 283.55, "RPBE": 283.62, "PBEsol": 283.68}, "shifts": [{"from": "free AlMe3's C bonded to 3 H and Al", "eV": {"r²SCAN": -1.18, "RPBE": -1.28, "PBEsol": -1.14}, "initial-state_part_in_r²SCAN_eV": 1.46, "final-state_part_in_r²SCAN_eV": -2.64}], "in_r²SCAN": {"bader_charge_without_and_with_the_hole_e": [-0.71, -1.33], "species'_gain_of_bader_electrons_with_the_hole": 0.48, "correction_for_the_hole's_images_already_included_eV": -0.04}}, {"line": "C 1s", "atom": "C3", "which_is": "C in AlMe3, bonded to 3 H and Al, and to Ni of the surface", "atoms_like_it_with_itself": 1, "bond_lengths_ang": {"H": [1.09, 1.1, 1.11], "Al": [2.14], "surface Ni": [2.15]}, "height_over_the_clean_face's_outermost_heavy_atom_ang": 2.3, "binding_energy_eV": {"r²SCAN": 283.74, "RPBE": 283.8, "PBEsol": 283.86}, "shifts": [{"from": "free AlMe3's C bonded to 3 H and Al", "eV": {"r²SCAN": -0.99, "RPBE": -1.1, "PBEsol": -0.96}, "initial-state_part_in_r²SCAN_eV": 1.83, "final-state_part_in_r²SCAN_eV": -2.82}], "in_r²SCAN": {"bader_charge_without_and_with_the_hole_e": [-0.53, -1.29], "species'_gain_of_bader_electrons_with_the_hole": 0.53, "correction_for_the_hole's_images_already_included_eV": -0.03}}, {"line": "C 1s", "atom": "C4", "which_is": "C in AlMe3, bonded to 3 H and Al", "atoms_like_it_with_itself": 1, "bond_lengths_ang": {"H": [1.09, 1.09, 1.1], "Al": [1.95]}, "height_over_the_clean_face's_outermost_heavy_atom_ang": 3.5, "binding_energy_eV": {"r²SCAN": 283.39, "RPBE": 283.48, "PBEsol": 283.51}, "shifts": [{"from": "free AlMe3's C bonded to 3 H and Al", "eV": {"r²SCAN": -1.35, "RPBE": -1.42, "PBEsol": -1.31}, "initial-state_part_in_r²SCAN_eV": 0.5, "final-state_part_in_r²SCAN_eV": -1.85}], "in_r²SCAN": {"bader_charge_without_and_with_the_hole_e": [-0.68, -1.35], "species'_gain_of_bader_electrons_with_the_hole": 0.44, "correction_for_the_hole's_images_already_included_eV": -0.16}}, {"line": "Ni 2p3/2", "atom": "Ni5", "which_is": "surface Ni bonded to 4 Si, and to C and Al of the species", "atoms_like_it_with_itself": 1, "bond_lengths_ang": {"Si": [2.24, 2.25, 2.38, 2.39], "species C": [2.2], "species Al": [2.4]}, "height_over_the_clean_face's_outermost_heavy_atom_ang": 0.3, "binding_energy_eV": {"r²SCAN": 853.2, "RPBE": 853.15, "PBEsol": 853.16}, "shifts": [{"from": "the substrate's own line", "eV": {"r²SCAN": -0.54, "RPBE": -0.53, "PBEsol": -0.51}, "initial-state_part_in_r²SCAN_eV": -0.51, "final-state_part_in_r²SCAN_eV": -0.03}], "in_r²SCAN": {"bader_charge_without_and_with_the_hole_e": [-0.55, -0.12], "correction_for_the_hole's_images_already_included_eV": 0.0}}, {"line": "Ni 2p3/2", "atom": "Ni6", "which_is": "surface Ni bonded to 5 Si, and to C and Al of the species", "atoms_like_it_with_itself": 1, "bond_lengths_ang": {"Si": [2.33, 2.44, 2.55, 2.56, 2.59], "species C": [2.15], "species Al": [2.4]}, "height_over_the_clean_face's_outermost_heavy_atom_ang": 0.2, "binding_energy_eV": {"r²SCAN": 853.0, "RPBE": 852.97, "PBEsol": 852.98}, "shifts": [{"from": "the substrate's own line", "eV": {"r²SCAN": -0.74, "RPBE": -0.71, "PBEsol": -0.69}, "initial-state_part_in_r²SCAN_eV": -0.43, "final-state_part_in_r²SCAN_eV": -0.31}], "in_r²SCAN": {"bader_charge_without_and_with_the_hole_e": [-0.24, 0.1], "correction_for_the_hole's_images_already_included_eV": 0.0}}], "agreement_of_the_functionals": {"shifts_whose_sign_they_agree_on": 6, "shifts_whose_sign_they_disagree_on": 0, "their_mean_span": "0.10 eV, or 9% of the shifts' mean size"}, "clean_face's_top_atoms'_binding_energies_in_r²SCAN_eV": ["Ni bonded to 4 Si, 0.0 Å deep: 852.90", "Ni bonded to 5 Si, 0.1 Å deep: 852.82", "Ni bonded to 6 Si, 1.4 Å deep: 853.49", "Ni bonded to 6 Si, 2.0 Å deep: 853.55"], "structure": {"about": "In Å, with z along the outward normal. The atoms with lines are numbered, and the rest of the species and the slab's nearest atoms follow.", "cell_ang": [[10.179, 0.0, 0.0], [0.0, 11.095, 0.0], [0.0, 0.0, 22.0]], "atoms": ["Al1 0.00 0.00 0.00", "C2 -1.39 1.52 0.32", "C3 1.97 0.81 0.21", "C4 -0.18 -1.32 1.42", "Ni5 -1.08 1.14 -1.82", "Ni6 1.50 0.35 -1.84", "H 2.58 0.05 0.68", "H 1.36 1.28 1.01", "H 2.62 1.65 -0.08", "H -0.79 2.12 1.01", "H -2.14 0.96 0.89", "H -1.95 2.26 -0.26", "H -1.12 -1.88 1.33", "H 0.63 -2.06 1.41", "H -0.18 -0.85 2.41", "Si -0.11 0.31 -3.67", "Si 0.51 2.67 -2.23", "Si 3.35 -1.03 -2.16", "Si -1.90 -1.08 -2.11", "Si -2.52 2.06 -3.49", "Ni 3.98 1.22 -2.12", "Si 0.72 -2.08 -2.03", "Ni 1.59 -1.14 -3.92", "Si 2.47 2.08 -3.51", "Ni -3.63 0.49 -2.20", "Ni -1.03 3.80 -3.52", "Si 5.68 2.67 -2.12", "Ni -1.06 1.70 -5.32", "Ni 1.45 1.03 -5.33"]}, "run_times": ["the ground state of a slab in VASP, in PBEsol and then RPBE and then r²SCAN (93 atoms): 1,675 s on 16 vCPUs (AMD EPYC).", "a core hole of a slab in VASP, in PBEsol and then RPBE and then r²SCAN, 6 runs (93 atoms): 1,167 to 2,372 s each on 16 vCPUs (AMD EPYC, Intel Xeon)."]}